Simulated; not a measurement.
{"formula": "CeB6", "space_group": "Pm-3m", "property": "sound speeds, the Debye temperature, and rough estimates of the thermal conductivity", "method": {"name": "Christoffel's equation for sound, starting from the crystal as relaxed in r²SCAN", "program": "VASP 6.6.1", "in_general": "The elastic constants, from strained cells in the ground state's own method, give the speeds and the Debye temperature. Cahill's model gives the conductivity of a glass, and Slack's formula a rough one for the crystal, with no scattering calculated and the anharmonicity guessed from Poisson's ratio. In our test on 51 measured crystals, with r²SCAN's elastic constants, Slack's was typically off by a factor of 2.6, either way. The ground state's own program gives the stresses. Our own scripts fit the elastic constants to them, and apply the published formulas."}, "structure": {"cell": {"a": 4.127}, "sites": [["Ce", "1a", 0, 0, 0], ["B", "6f", 0.1991, 0.5, 0.5]], "relaxed_in": "r²SCAN", "starting_structure": "a measured one from the Crystallography Open Database"}, "values": {"longitudinal_sound_speed_of_a_polycrystal_in_km/s": null, "shear_sound_speed_of_a_polycrystal_in_km/s": null, "Debye_mean_of_the_sound_speeds_in_km/s": null, "highest_sound_speed_in_any_direction_in_km/s": null, "lowest_sound_speed_in_any_direction_in_km/s": null, "acoustic_impedance_of_a_polycrystal_in_MRayl": null, "Debye_temperature_from_the_elastic_constants_in_K": null, "least_lattice_thermal_conductivity_at_300_K_by_Cahill's_model_in_W/(m_K)": null, "lattice_thermal_conductivity_at_300_K_by_Slack's_formula_in_W/(m_K)": null}, "notes_on_the_results": {"notes": ["Sound, from the elastic constants by VASP's r²SCAN: not settled. The energy jumps in a strained cell, as it does where the electrons end in another state, so the stresses give no reliable elastic constants."]}, "run_times": {"this_calculation": ["The learned potential PET-OMat, finite-difference Hessian to precondition DFT's relaxation, 5 runs (14 atoms): 9 to 10 s each on 4 vCPUs (AMD EPYC), summing to 49 s.", "VASP, r²SCAN relaxation in a fixed cell for the elastic constants, 4 runs (14 atoms, 1,400 k-points, spin-polarised, 3 steps): 34 min to 4.4 h each on 32 vCPUs (AMD EPYC), summing to 8.5 h.", "VASP, r²SCAN relaxation in a fixed cell for the elastic constants (14 atoms, 1,400 k-points, spin-polarised, 2 steps): 12 min on 16 vCPUs (AMD EPYC).", "Together these used 274 vCPU-hours."]}}